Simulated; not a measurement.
{"step": "NH2NH* → NH2N* + H*", "face": "Rh(111)", "about": "Part of a network of reactions for the thermal atomic layer deposition of Rh on itself. The slab was cut from the crystal at rev-vdW-DF2's lattice (a = 3.811 Å), and is 6.6 Å thick, with its lowest 50% of atoms held. In rev-vdW-DF2's tests of this slab with Cl, CO and an adatom, a finer k-mesh than the energies' moved an energy of adsorption by up to 0.01 eV (0.6%), a wider cell (where the site was the same) by 0.04 eV (2.1%), and more held layers by 0.06 eV (3.0%), where the percentages are of those energies' mean size. The clean slab has no moment in rev-vdW-DF2, but r²SCAN+rVV10 has a magnetic state that is 3 meV an atom lower, which isn't used.", "method": "Plane-wave PAW DFT in our DFT code. rev-vdW-DF2 made the structures and vibrations, from starts that learned potentials proposed, and r²SCAN+rVV10, optB88-vdW and RPBE are single points on those structures. optB88-vdW is close kin to rev-vdW-DF2, so their agreement shows little, and RPBE has no dispersion, so it binds large fragments too weakly. A star marks what is adsorbed. Each fragment is alone in its cell on a clean face, where a film that grows is crowded and rough. Energies are electronic, with no zero-point energy unless they say so. The slab is Rh64, with its lowest 32 atoms held, in a cell of 1.01 nm² by 22.5 Å, with a dipole correction. Its k-mesh is 2×2 shifted for structures and 3×3 shifted for energies, which are extrapolated from a Gaussian smearing of 0.2 eV. Each energy had a search for lower electronic states. rev-vdW-DF2's also tested for a magnet, and the other methods have spin only where it found one. Wavenumbers are with the slab held still, so by the reduced mass the stretch of a bond to one of its atoms is too low, by up to about half where that atom is much the lighter. Reactants and products are each at their lowest found, and apart, from runs that aren't among those timed here. Atoms count as bonded within 1.22 times the sum of their covalent radii plus 0.1 Å, and hollows of different stacking aren't told apart.", "search": "The learned potential PET-MAD began 18 scans and 40 guesses with the bonds half made, and refined the lowest, which it also tried at 24 other places. Another learned potential climbed from 32 copies of the lowest tops. DFT tried 3 of the lowest paths, and a lower one may exist. Moves between sites and conformers are taken to be faster than the step. One calculator jumped between all these structures, which is the likely cause of any warning on its trajectory's energy.", "known_errors": ["Against 15 barriers of small molecules on Ru, Rh, Ir and NiAl, derived from measurements (three are those of functionals that match molecular beams, one of them RPBE), the mean absolute error was 0.41 eV (46% of the mean size) in rev-vdW-DF2, 0.50 (55%) in r²SCAN+rVV10, 0.35 (39%) in optB88-vdW and 0.16 (18%) in RPBE. On average rev-vdW-DF2 put the 7 from the gas 0.56 eV (77%) too low, the 5 splittings on the surface 0.29 eV (31%) too low and the 3 recombinations 0.28 eV (22%) too high. In rev-vdW-DF2, 29 differences between them of over 0.2 eV (0.87 on average) were 58% off, and 86% had the right sign. So rev-vdW-DF2 missed our pass mark (0.2 eV and 25%, with differences under 50% off and 85% right in sign). RPBE met it. Trends between faces are barely tested. No measured case had a halogen, a precursor or a large ligand, or was on Mo or a silicide.", "A random 162 steps were searched again on PET-MAD alone, about three times as hard and from another seed. In rev-vdW-DF2 its top was over 0.1 eV lower (about 14% of a typical barrier) in 24, and that much higher in 11. Only 10 of the lower ones were converged saddles that lead to the products, and those were at most 0.5 eV lower.", "As a test of the program alone, VASP made r²SCAN+rVV10 single points on the same structures for 1099 steps of smaller fragments without spin. Its barriers differed from our DFT code's by a mean 0.004 eV (0.6% of their mean size), and by at most 0.03."], "outcome": "The top is a saddle that was converged on DFT's forces, with a negative curvature along its mode. DFT relaxations from its two sides gave the structures before and after it. Those could stop at 0.05 eV/Å, so either may be a shelf and no true minimum.", "top_above_the_reactants_eV": {"rev-vdW-DF2": 1.24, "r²SCAN+rVV10": 1.29, "optB88-vdW": 1.28, "RPBE": 1.24, "range": "0.05 eV, 4% of their mean size (0.05 eV without RPBE)"}, "reaction_energy_eV": {"rev-vdW-DF2": -0.04, "r²SCAN+rVV10": -0.03, "optB88-vdW": -0.01, "RPBE": -0.14, "range": "0.13 eV, of values near zero (0.03 eV without RPBE)", "signs": "too near zero to tell"}, "rates": {"about": "By transition-state theory, at kT/h over the highest in free energy of the top and the two sides, with no tunnelling, diffusion or count of equivalent paths. Where two fragments meet, a constant is per site, and is to be multiplied by both coverages. The adsorbate's atoms vibrate harmonically on a rigid slab, with imaginary modes and those under 50 cm⁻¹ raised to that, which understates the entropy of what is loosely bound.", "°C": [200, 300, 400], "forward": {"rev-vdW-DF2_zero_point_change_to_the_top_eV": -0.19, "rev-vdW-DF2_prefactor_over_the_top_at_300_°C_per_s": "1.4e+13", "log10_rate_constant_per_s": {"rev-vdW-DF2": [1.9, 3.9, 5.4], "r²SCAN+rVV10": [1.3, 3.5, 5.0], "optB88-vdW": [1.5, 3.6, 5.1], "RPBE": [1.9, 4.0, 5.4], "range": [0.6, 0.5, 0.4], "range_without_RPBE": [0.6, 0.4, 0.4]}}, "backward": {"rev-vdW-DF2_zero_point_change_to_the_top_eV": 0.0, "rev-vdW-DF2_prefactor_over_the_top_at_300_°C_per_s": "2.7e+12", "log10_rate_constant_per_s": {"rev-vdW-DF2": [-1.2, 1.2, 2.9], "r²SCAN+rVV10": [-1.7, 0.8, 2.5], "optB88-vdW": [-1.3, 1.1, 2.8], "RPBE": [-2.3, 0.3, 2.1], "range": [1.1, 0.9, 0.8], "range_without_RPBE": [0.5, 0.4, 0.4]}}}, "in_rev-vdW-DF2": {"apart": {"NH2NH*": "N to 2 Rh; N to 1 Rh", "H*": "H to 3 Rh", "NH2N*": "N to 3 Rh"}, "along_the_path": {"before": {"eV_against_the_top_on_the_structures_mesh": -1.19, "parting_N1–H2_Å": 1.03, "bonded": "N to 2 Rh; N to 1 Rh"}, "top": {"eV_against_the_top_on_the_structures_mesh": 0.0, "parting_N1–H2_Å": 1.51, "bonded": "N to 2 Rh; H to 1 Rh; N to 1 Rh"}, "after": {"eV_against_the_top_on_the_structures_mesh": -1.0, "parting_N1–H2_Å": 3.05, "bonded": "N to 2 Rh; H to 3 Rh; N to 1 Rh"}}, "at_the_top": {"bonds_to_the_slab_Å": {"N1–Rh(s)": [2.02, 2.08], "H2–Rh(s)": [1.63], "N3–Rh(s)": [2.09]}, "own_bonds_Å": {"N1–N3": 1.45, "N3–H4": 1.03, "N3–H5": 1.03}, "bader_charge_e": -0.2, "bader_charges_e": {"N1": -0.46, "H2": 0.12, "N3": -0.66, "H4": 0.4, "H5": 0.4}, "work_function_eV": {"clean": 5.43, "with_it": 4.68}, "d_band_centre_of_the_bonded_atoms_when_clean_eV": -1.77, "largest_move_of_a_slab_atom_Å": 0.14, "wavenumbers_cm-1": "1113i 201 225 325 417 436 495 615 798 1034 1162 1520 1773 3267 3365", "structure_Å": "N1 0.00 0.00 1.66; H2 -1.38 -0.60 1.73; N3 -0.06 1.41 2.00; H4 -0.92 1.62 2.52; H5 0.77 1.65 2.54; Rh(s) 1.28 -0.22 0.11; Rh(s) -1.42 -0.21 0.14; Rh(s) -0.07 2.18 0.05"}}, "run_times": ["a search for a fragment's poses with the learned potential PET-MAD (69 atoms): 74 s on 16 vCPUs (AMD EPYC).", "a search for a step's saddles with the learned potential PET-MAD (69 atoms): 437 s on 16 vCPUs (AMD EPYC).", "rev-vdW-DF2 search for a saddle and its ends in our DFT code, with the learned potential PET-MAD choosing the steps (69 atoms): 697 s on 16 vCPUs (AMD EPYC).", "rev-vdW-DF2 relaxation of a slab in our DFT code (64 atoms): 27 s on 16 vCPUs (AMD EPYC).", "rev-vdW-DF2 single point on a slab in our DFT code, with a search for lower electronic states, 3 runs (64 to 69 atoms): 21 to 350 s each on 16 vCPUs (AMD EPYC).", "r²SCAN+rVV10 single point on a slab in our DFT code, with a search for lower electronic states, 2 runs (64 to 69 atoms): 103 to 168 s each on 16 vCPUs (AMD EPYC).", "optB88-vdW single point on a slab in our DFT code, with a search for lower electronic states, 2 runs (64 to 69 atoms): 43 to 64 s each on 16 vCPUs (AMD EPYC).", "RPBE single point on a slab in our DFT code, with a search for lower electronic states, 2 runs (64 to 69 atoms): 26 to 46 s each on 16 vCPUs (AMD EPYC).", "searches for saddles and their ends with a learned potential, and not DFT (69 atoms): 20 s on one shared H100.", "rev-vdW-DF2 force constants of an adsorbate by finite differences in our DFT code (69 atoms): 388 s on 16 vCPUs (AMD EPYC)."]}